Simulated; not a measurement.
{"formula": "Pb6LaO7Br", "space_group": "Cmcm", "property": "band gap under pressure", "method": {"name": "r²SCAN+rVV10, from cells of slightly less and more volume with the shape and atoms relaxed, at 0 K", "program": "dft", "known_error": "In our tests of r²SCAN on nine mostly stiff crystals without moments, the gap's dE/d ln V was on average 1.0 eV from the measured one and its dE/dP 7 meV per GPa, though a soft crystal's error per GPa can be many times that."}, "notes": ["Its molecules, chains or layers are only weakly bound to one another, so the modulus, and any slope per GPa, is rough.", "The slopes leave out spin–orbit coupling, which can change them.", "The remaining notes are on the crystal's structure and ground state.", "The gap in r²SCAN+rVV10 is typically 20 to 30% too narrow, by our tests.", "With spin–orbit coupling a gap in r²SCAN+rVV10 is usually too narrow, so it needn't be nearer the real one than the gap without."], "caution": "The crystal's structure or ground state is in some doubt; see the notes after the results.", "structure": {"cell": {"a": 9.592, "b": 15.97, "c": 8.158}, "sites": [["Pb", "8f", 0, 0.2346, 0.011], ["Pb", "8g", 0.2086, 0.6044, 0.25], ["Pb", "8g", 0.2401, 0.8658, 0.25], ["La", "4a", 0, 0, 0], ["O", "4c", 0, 0.8089, 0.25], ["O", "8g", 0.1548, 0.9913, 0.25], ["O", "16h", 0.1523, 0.1331, 0.0297], ["Br", "4b", 0, 0.5, 0]], "relaxed_in": "r²SCAN+rVV10", "starting_structure": "a measured one from the Crystallography Open Database"}, "values": {"gap_slope_with_pressure_meV_per_GPa": -69.4, "gap_slope_with_log_volume_eV": 1.93, "least_direct_gap_slope_with_log_volume_eV": 1.61, "hydrostatic_bulk_modulus_GPa": 27.8}, "ground_state": {"method": "r²SCAN+rVV10", "program": "dft", "energy_above_hull_meV_per_atom": 0, "band_gap_eV": 2.18, "band_gap_with_spin_orbit_eV": 2.07, "magnetic_order": "none"}, "notes_on_the_results": {"notes": ["With 2% less and more volume (steps of 0.02 in ln V), and the shape and atoms relaxed, the pressure changes by +0.62 and −0.49 GPa, which is a bulk modulus of 27.8 GPa. Each 1% of volume changes a by 0.30%, b by 0.63% and c by 0.07%.", "The r²SCAN+rVV10 gap changes by −39 meV when squeezed and by +38 meV when stretched, so dE/d ln V is 1.93 eV and dE/dP is −69.4 meV per GPa.", "The least direct gap changes by −32 meV when squeezed and by +32 meV when stretched, so its dE/d ln V is 1.61 eV and its dE/dP is −57.8 meV per GPa.", "The remaining notes are on the crystal's structure and ground state.", "The ground state's band edges weren't searched for again with spin–orbit coupling, so its gap with that may be too wide."]}, "run_times": {"this_property": ["r²SCAN+rVV10 relaxation in a fixed cell, 8 runs (30 atoms, 72 k-points): from 15 s (1 step) to 50 s (5 steps) on 16 vCPUs, summing to 4.4 min.", "r²SCAN+rVV10 single point with band energies, 3 runs (30 atoms, 16 k-points): from 15 s (bands at 35 k-points) to 26 s (bands at 26 k-points) on 16 vCPUs, summing to 64 s.", "Together these used 88 vCPU-minutes."]}}